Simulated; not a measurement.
{"formula": "HfZrTiNiPd3As4", "space_group": "Pm", "property": "electric field gradients and quadrupole couplings", "method": {"name": "r²SCAN", "program": "our DFT code", "known_error": "In our tests on 74 crystals, 83 quadrupole couplings of various elements lay typically 10% from the measured ones, and within 25% four times in five, though small ones can be far off."}, "notes": ["The gradients are for atoms at rest. Vzz is the tensor's principal value of largest size. A coupling is the size of eQVzz/h, for the isotope's tabulated quadrupole moment Q (Stone, IAEA, INDC(NDS)-0833, 2021). A site's number counts its element's sites in the structure's order.", "Spin–orbit coupling is left out, which can move the gradients at and beside Hf. In our tests it moved some heavy elements' by next to nothing, and Bi's in Bi₂Se₃ by over half.", "The gradient at Ni is less sure than the known error says. In our repeats of gradients over 0.3 × 10²¹ V/m² that passed our other checks, our DFT code's and VASP's sizes differed by over a quarter at 17 of 48 sites of Ni and 12 of 44 of Ir, against 4% of all others."], "caution": "Some of these results are doubtful; see the notes after them.", "structure": {"cell": {"a": 6.468, "b": 3.841, "c": 7.567, "beta": 90.19}, "sites": [["Hf", "1a", 0, 0, 0], ["Zr", "1b", 0.0823, 0.5, 0.3827], ["Ti", "1b", 0.5795, 0.5, 0.5064], ["Ni", "1a", 0.9123, 0, 0.6357], ["Pd", "1a", 0.3988, 0, 0.251], ["Pd", "1b", 0.1726, 0.5, 0.7516], ["Pd", "1b", 0.6954, 0.5, 0.1156], ["As", "1a", 0.3144, 0, 0.5762], ["As", "1a", 0.7899, 0, 0.3353], ["As", "1b", 0.2938, 0.5, 0.062], ["As", "1b", 0.7726, 0.5, 0.7922]], "relaxed_in": "r²SCAN", "starting_structure": "a calculated one from the Open Quantum Materials Database"}, "values": {"sites": {"Hf": {"Vzz_1e21_V_per_m2": 10.7, "asymmetry": 0.4, "isotope": "177Hf", "quadrupole_coupling_size_MHz": 870, "highest_NQR_line_MHz": 183}, "Zr": {"Vzz_1e21_V_per_m2": -2.6, "asymmetry": 0.2, "isotope": "91Zr", "quadrupole_coupling_size_MHz": 11.1, "highest_NQR_line_MHz": 3.3}, "Ti": {"Vzz_1e21_V_per_m2": -1.64, "asymmetry": 0.4, "isotope": "49Ti", "quadrupole_coupling_size_MHz": 9.8, "highest_NQR_line_MHz": 2.06}, "Ni": {"Vzz_1e21_V_per_m2": 3.83, "asymmetry": 0.13, "isotope": "61Ni", "quadrupole_coupling_size_MHz": 15.0, "highest_NQR_line_MHz": 7.51}, "Pd1": {"Vzz_1e21_V_per_m2": null}, "Pd2": {"Vzz_1e21_V_per_m2": null}, "Pd3": {"Vzz_1e21_V_per_m2": null}, "As1": {"Vzz_1e21_V_per_m2": 10.9, "asymmetry": 0.09, "Vzz_axis": "towards a neighbouring Pd", "isotope": "75As", "quadrupole_coupling_size_MHz": 82.2, "highest_NQR_line_MHz": 41.2}, "As2": {"Vzz_1e21_V_per_m2": 6.43, "asymmetry": 0.19, "Vzz_axis": "towards a neighbouring Ni", "isotope": "75As", "quadrupole_coupling_size_MHz": 48.4, "highest_NQR_line_MHz": 24.3}, "As3": {"Vzz_1e21_V_per_m2": 2.48, "asymmetry": 0.23, "Vzz_axis": "towards a neighbouring Pd", "isotope": "75As", "quadrupole_coupling_size_MHz": 18.7, "highest_NQR_line_MHz": 9.42}, "As4": {"Vzz_1e21_V_per_m2": 12.4, "asymmetry": 0.71, "Vzz_axis": "at 55° to its shortest bond (to Ni)", "isotope": "75As", "quadrupole_coupling_size_MHz": 93.1, "highest_NQR_line_MHz": 50.3}}}, "ground_state": {"method": "r²SCAN", "program": "our DFT code", "energy_above_hull_meV_per_atom": 17, "magnetic_order": "none"}, "notes_on_the_results": {"notes": ["In 10²¹ V/m², Vzz comes out as +1.85 (asymmetry 0.60) at Pd1, −4.0 (asymmetry 0.26) at Pd2 and −3.86 (asymmetry 0.77) at Pd3. That isn't given as a value, since it's what is left of large parts that cancel, on which our codes have disagreed.", "By Löwdin's projections, As1's p orbital along the axis of Vzz holds 1.21 electrons, and the two across it 1.32 each on average; As2's p orbital along the axis of Vzz holds 1.29 electrons, and the two across it 1.31 each on average; As4's p orbital along the axis of Vzz holds 1.17 electrons, and the two across it 1.31 each on average. These counts move charge from anions to cations, so they compare only between sites with like neighbours, and to about 0.03 electron. In our tests an imbalance of under 0.2 electron followed the gradient poorly.", "At Hf, Zr, Ti and Ni, a coarser mesh of k-points may change the gradient by up to a quarter, or by 0.04 × 10²¹ V/m² where it is small."]}, "run_times": {"this_property": ["Our DFT code, r²SCAN single point with electric field gradients, 2 runs (11 atoms): 32 s (480 k-points) and 58 s (1,008 k-points) on 16 vCPUs (AMD EPYC).", "Our DFT code, r²SCAN single point (11 atoms, 480 k-points): 51 s on 16 vCPUs (AMD EPYC).", "Together these used 38 vCPU-minutes."]}}